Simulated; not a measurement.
{"formula": "CsPdPaSe3", "space_group": "P2_1/m", "property": "electric field gradients and quadrupole couplings", "method": {"name": "r²SCAN+rVV10", "program": "dft", "known_error": "In our tests on 74 crystals, none a known magnet or with a U, 83 quadrupole couplings lay typically 10% from the measured ones, but small ones can be far off, and in four salts with nearly degenerate d orbitals Fe's Mössbauer splittings were mostly 1.6 to 3 times too large."}, "notes": ["The gradients are for atoms at rest. Vzz is the tensor's principal value of largest size. A coupling is the size of eQVzz/h, for the isotope's tabulated quadrupole moment Q (Stone, IAEA, INDC(NDS)-0833, 2021). A site's number counts its element's sites in the structure's order.", "Spin–orbit coupling is left out, which can move the gradients at and beside Pa. In our tests it moved some heavy elements' by next to nothing, and Bi's in Bi₂Se₃ by over half.", "The gradients are those of the magnetic state, whose order, uneven filling of the orbitals or slight distortion can give a site a gradient or an asymmetry that the structure's symmetry forbids. Where it makes a site's atoms differ, the largest is given. An NQR line leaves out the hyperfine field of that order, which would split it.", "The remaining notes are on the crystal's structure and ground state.", "Few compounds of Pa have been made, so a missing competing phase is likelier than usual.", "r²SCAN puts the filled 5f levels of protactinium too high and the empty ones too low, which can close a gap, and then makes its magnetic order unreliable."], "caution": "Some of these results are doubtful; see the notes after them.", "structure": {"cell": {"a": 9.259, "b": 4.135, "c": 10.215, "beta": 114.48}, "sites": [["Cs", "2e", 0.2362, 0.25, 0.269], ["Pd", "2e", 0.0923, 0.25, 0.6132], ["Pa", "2e", 0.7006, 0.25, 0.1701], ["Se", "2e", 0.1148, 0.25, 0.8712], ["Se", "2e", 0.53, 0.25, 0.8599], ["Se", "2e", 0.7811, 0.25, 0.4559]], "relaxed_in": "r²SCAN+rVV10", "starting_structure": "a calculated one from the Alexandria database"}, "values": {"sites": {"Cs": {"Vzz_1e21_V_per_m2": -6.63, "asymmetry": 0.64, "Vzz_axis": "at 43° to its shortest bond (to Se)", "isotope": "133Cs", "quadrupole_coupling_size_MHz": 0.55, "highest_NQR_line_MHz": 0.113}, "Pd": {"Vzz_1e21_V_per_m2": null}, "Pa": {"Vzz_1e21_V_per_m2": null}, "Se1": {"Vzz_1e21_V_per_m2": 11.9, "asymmetry": 0.12}, "Se2": {"Vzz_1e21_V_per_m2": -1.11, "asymmetry": 0.67}, "Se3": {"Vzz_1e21_V_per_m2": -18.2, "asymmetry": 0.21}}}, "ground_state": {"method": "r²SCAN+rVV10", "program": "dft", "energy_above_hull_meV_per_atom": 30, "magnetic_order": "ferromagnetic", "kind_of_order_is_decided_in_this_method": false}, "notes_on_the_results": {"notes": ["In 10²¹ V/m², Vzz comes out as +4.59 (asymmetry 0.94) at Pd. That isn't given as a value, since it's what is left of large parts that cancel, on which our codes have disagreed.", "In 10²¹ V/m², Vzz comes out as +22.5 (asymmetry 0.22) at Pa. That isn't given as a value, since the f shell may be partly filled, and this calculation can't be relied on for which of its orbitals are filled.", "At Se1, Se2 and Se3, a coarser mesh of k-points may change the gradient by up to a quarter, or by 0.04 × 10²¹ V/m² where it is small.", "Where the asymmetry is near 1, Vzz's sign and axis say little.", "The remaining notes are on the crystal's structure and ground state.", "The magnetic order is undecided, since the lowest states are too close to rank with confidence. DFT often gives a metal weak moments that the real one lacks, so this one's may not be real.", "Spin–orbit coupling takes the ground state's density of states at the Fermi level from 0.40 to 0.52 per eV per atom.", "Spin–orbit coupling takes the ground state's largest spin moment from 0.16 to 0.11 μB."]}, "run_times": {"this_property": ["r²SCAN+rVV10 single point with electric field gradients, 2 runs (12 atoms, spin-polarised): 93 s (240 k-points) and 3.8 min (546 k-points) on 16 vCPUs (Intel Xeon)."]}}